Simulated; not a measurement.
{"formula": "Ca3MgO4", "space_group": "P4/mmm", "property": "infrared spectrum", "method": {"name": "r²SCAN, from the harmonic vibrations at Γ and the Born charges", "program": "dft", "known_error": "In our tests of r²SCAN on 200 measured infrared and Raman lines of 41 crystals, half of the frequencies were within 1.6% and nine in ten within 7%, soft ones worst, but no intensity was compared with a measurement."}, "notes": ["By symmetry, the optical modes are 2A1g + 2Eg, seen in Raman spectra alone; and 5A2u + 5Eu, seen in infrared spectra alone.", "Only a few kinds of bond are examined in naming a mode's motion, so it may also stretch others.", "The lines are at their harmonic, transverse frequencies, and a negative one is imaginary. Stability away from Γ wasn't calculated. Intensities are areas, averaged over directions and for a mole of the formula as it's written. A relative one has the largest as 100, and is null where symmetry forbids the line. Brackets give the direction of the field that is absorbed. Only the main shares of the kinetic energy are given.", "The remaining notes are on the crystal's structure and ground state.", "The gap in r²SCAN is typically 20 to 30% too narrow, by our tests."], "caution": "Some of these results are doubtful; see the notes after them.", "values": {"infrared_active_lines": 10, "strongest_line_cm-1": null, "as_calculated_for_the_unstable_structure": {"strongest_line_cm-1": 333, "its_intensity_km_per_mol": 1264, "total_intensity_km_per_mol": 5505, "highest_polar_longitudinal_frequency_cm-1": 677, "lines": [{"frequency_cm-1": -102, "symmetry": "Eu (⊥ c)", "relative_intensity": 83, "raman_active": false, "kinetic_energy": "O 56%, Mg 44%", "motion": "stretches Mg–O"}, {"frequency_cm-1": 151, "symmetry": "Eg", "relative_intensity": null, "raman_active": true, "kinetic_energy": "Ca 81%, O 19%"}, {"frequency_cm-1": 160, "symmetry": "Eu (⊥ c)", "relative_intensity": 0, "raman_active": false, "kinetic_energy": "Ca 59%, O 30%"}, {"frequency_cm-1": 229, "symmetry": "A2u (∥ c)", "relative_intensity": 23, "raman_active": false, "kinetic_energy": "Ca 71%, O 27%", "motion": "stretches Ca–O"}, {"frequency_cm-1": 231, "symmetry": "Eu (⊥ c)", "relative_intensity": 10, "raman_active": false, "kinetic_energy": "Ca 42%, Mg 33%, O 25%"}, {"frequency_cm-1": 251, "symmetry": "A1g", "relative_intensity": null, "raman_active": true, "kinetic_energy": "Ca 65%, O 35%"}, {"frequency_cm-1": 273, "symmetry": "A2u (∥ c)", "relative_intensity": 83, "raman_active": false, "kinetic_energy": "O 56%, Mg 37%", "motion": "stretches Mg–O and Ca–O"}, {"frequency_cm-1": 333, "symmetry": "Eu (⊥ c)", "relative_intensity": 100, "raman_active": false, "kinetic_energy": "O 74%, Ca 26%", "motion": "stretches Ca–O"}, {"frequency_cm-1": 359, "symmetry": "A2u (∥ c)", "relative_intensity": 12, "raman_active": false, "kinetic_energy": "Ca 49%, Mg 40%"}, {"frequency_cm-1": 365, "symmetry": "Eg", "relative_intensity": null, "raman_active": true, "kinetic_energy": "O 81%, Ca 19%", "motion": "stretches Ca–O"}, {"frequency_cm-1": 370, "symmetry": "Eu (⊥ c)", "relative_intensity": 97, "raman_active": false, "kinetic_energy": "O 84%", "motion": "stretches Ca–O"}, {"frequency_cm-1": 418, "symmetry": "A2u (∥ c)", "relative_intensity": 7, "raman_active": false, "kinetic_energy": "O 90%"}, {"frequency_cm-1": 484, "symmetry": "A1g", "relative_intensity": null, "raman_active": true, "kinetic_energy": "O 65%, Ca 35%"}, {"frequency_cm-1": 611, "symmetry": "A2u (∥ c)", "relative_intensity": 19, "raman_active": false, "kinetic_energy": "O 86%", "motion": "stretches Ca–O"}]}}, "structure": {"cell": {"a": 3.323, "c": 9.293}, "sites": [["Ca", "1a", 0, 0, 0], ["Ca", "2h", 0.5, 0.5, 0.2602], ["Mg", "1b", 0, 0, 0.5], ["O", "1c", 0.5, 0.5, 0], ["O", "1d", 0.5, 0.5, 0.5], ["O", "2g", 0, 0, 0.2668]], "relaxed_in": "r²SCAN", "starting_structure": "a calculated one from the Alexandria database"}, "ground_state": {"method": "r²SCAN", "program": "dft", "energy_above_hull_meV_per_atom": 90, "magnetic_order": "none"}, "notes_on_the_results": {"notes": ["The second strongest line, at 370 cm⁻¹, is 97% as strong as the strongest, so a small error could make them change places. No line or strength counts as a value, since the structure is unstable.", "The Born charges, as means over directions and each element's atoms, are 2.33 for Ca, 2.11 for Mg and −2.27 for O.", "An imaginary frequency means that in r²SCAN the crystal would distort along that vibration. Moving the atoms along the vibration at 102i cm⁻¹ would lower the space group to Amm2 or Pmm2, or further, depending on how its components are combined."]}, "run_times": {"this_property": ["r²SCAN DFPT Γ-point phonons, permittivity and Born charges with their ground state (8 atoms, 100 k-points, further k-points of its own for the field's response): 70 s on 4 vCPUs (Intel Xeon)."]}}